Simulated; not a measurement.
{"formula": "CaAg6Ge2", "space_group": "P4/mmm", "property": "Bader charges", "method": {"name": "r²SCAN, with Bader's analysis of the density", "program": "our DFT code", "known_error": "In our tests on over 100 crystals, our DFT code's and VASP's mean charges of an element differed by 0.01 e in the median, and by about 0.3 e at most, in perchlorates, where our DFT code's match a calculation with all the electrons."}, "notes": ["Sites are numbered by element in the order of the structure's list, and are given only where an element's atoms differ by 0.05 e or more.", "A Bader charge is not an oxidation state: in a salt it's usually smaller, and in an alloy it also counts how the atoms share the space.", "Our own script averages the atoms' charges, and gives any maximum of the density on a bond between two like atoms of a non-metal or metalloid to those atoms.", "Electrons between the atoms, as in an electride, count as an atom's unless the density has a maximum there."], "values": {"mean_charges_e": {"Ca": 1.44, "Ag": -0.09, "Ge": -0.45}, "charges_of_unlike_sites_e": {"Ag1": -0.03, "Ag2": -0.01, "Ag3": -0.13}, "mean_basin_volumes_Å3": {"Ca": 14.6, "Ag": 18.8, "Ge": 22.1}}, "structure": {"cell": {"a": 4.302, "c": 9.277}, "sites": [["Ca", "1a", 0, 0, 0], ["Ag", "1b", 0, 0, 0.5], ["Ag", "1d", 0.5, 0.5, 0.5], ["Ag", "4i", 0, 0.5, 0.2924], ["Ge", "2h", 0.5, 0.5, 0.1297]], "relaxed_in": "r²SCAN", "starting_structure": "a calculated one from the Alexandria database"}, "ground_state": {"method": "r²SCAN", "program": "our DFT code", "energy_above_hull_meV_per_atom": 34, "magnetic_order": "none"}, "run_times": {"this_property": ["Our DFT code, r²SCAN single point with Bader charges (9 atoms, 512 k-points): 25 s on 4 vCPUs (AMD EPYC)."]}}